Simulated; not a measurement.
{"formula": "CaZr2Pd3", "space_group": "P4/mmm", "property": "relaxed structure and formation energy", "method": {"name": "r²SCAN", "program": "dft", "known_error": "On alloys and other crystals with few anions or none in our tests, it missed measured formation enthalpies by 0.05 eV per atom and volumes by 1.5% on average. Its competing phases and elements may have used any of our builds. Put on one zero, their energies agreed within 0.13 meV per atom in nine of ten, but about one magnetic run in fifty ended in another state."}, "notes": ["A learned potential took the relaxation's first steps, and DFT finished it. No distortion of lower symmetry was looked for, except any that an order of spins or orbitals brings, so the crystal may be unstable against one.", "The hull is built from a list of measured and predicted phases of these elements, in the same method. Most of those were relaxed by a learned potential and then loosely by DFT, which in a few left the potential's cell as it was.", "In our tests the cohesive energies of 22 transition metals missed by 0.4 eV per atom on average, and a compound carries its elements' errors in proportion.", "The states at the Fermi level are averaged over about 0.1 eV.", "A label such as Pd1 counts that element's sites, in the structure's order.", "Our list of phases has no other structure of this formula, so none was compared."], "structure": {"cell": {"a": 3.409, "c": 10.401}, "sites": [["Ca", "1a", 0, 0, 0], ["Zr", "2g", 0, 0, 0.3391], ["Pd", "1d", 0.5, 0.5, 0.5], ["Pd", "2h", 0.5, 0.5, 0.21]], "relaxed_in": "r²SCAN", "before_relaxation": {"source": "a calculated one from the Alexandria database", "space_group": "P4/mmm", "cell": {"a": 3.432, "c": 10.391}, "sites": [["Ca", "1a", 0, 0, 0], ["Zr", "2g", 0, 0, 0.3406], ["Pd", "1d", 0.5, 0.5, 0.5], ["Pd", "2h", 0.5, 0.5, 0.2065]]}}, "values": {"formation_energy_eV_per_atom": -0.65, "energy_above_hull_meV_per_atom": 35, "cohesive_energy_eV_per_atom": 4.94, "band_gap_eV": 0.0, "states_at_fermi_level_per_eV_per_atom": 0.74, "unenhanced_sommerfeld_coefficient_mJ_per_K2_per_mol_of_atoms": 1.74, "density_g_per_cm3": 7.44, "volume_Å3_per_atom": 20.14, "magnetic_order": "none", "dimensions_of_bonding": 3, "is_polar": false, "nearest_neighbours_Å": {"Zr–Pd": 2.76, "Ca–Pd": 3.25}, "neighbours": {"Ca": "8 Pd at 3.25 Å, 4 Ca at 3.41 Å and 2 Zr at 3.53 Å", "Zr": "8 Pd (4 at 2.76 and 4 at 2.93 Å), 5 Zr (1 at 3.35 and 4 at 3.41 Å) and 1 Ca at 3.53 Å", "Pd1": "8 Zr at 2.93 Å and 6 Pd (2 at 3.02 and 4 at 3.41 Å)", "Pd2": "4 Zr at 2.76 Å, 5 Pd (1 at 3.02 and 4 at 3.41 Å) and 4 Ca at 3.25 Å"}, "lowest_mixture_of_other_formulas": [{"formula": "CaZrPd2", "space_group": "P4/mmm", "share_of_atoms": 0.667, "formation_energy_eV_per_atom": -0.688, "structure_is_from": "OQMD"}, {"formula": "ZrPd", "space_group": "Cmcm", "share_of_atoms": 0.333, "formation_energy_eV_per_atom": -0.68, "structure_is_from": "the Materials Project"}], "energy_above_that_mixture_meV_per_atom": 35}, "notes_on_the_results": {"notes": ["The formation energy is relative to fcc Ca, ω-Zr (lower in r²SCAN than its usual form) and fcc Pd (ferromagnetic in r²SCAN, unlike the real metal; the moments lower that metal by about 10 meV per Pd atom).", "No lower state came from starting with parallel or opposed spins."]}, "run_times": {"relaxation_and_ground_state": ["The learned potential PET-MAD, first guess at the structure, which DFT may not use (6 atoms): 19 s on 4 vCPUs (Intel Xeon).", "r²SCAN single point, 11 runs: from 7 s (6 atoms, 256 k-points, light settings) to 24 s (12 atoms, 128 k-points, spin-polarised, light settings) on 4 vCPUs (AMD EPYC), summing to 2.7 min.", "r²SCAN relaxation (6 atoms, 324 k-points, 5 steps): 15 s on 4 vCPUs (AMD EPYC).", "r²SCAN relaxation (6 atoms, 726 k-points, 4 steps): 10 s on 16 vCPUs (AMD EPYC).", "r²SCAN single point with band energies (6 atoms, 384 k-points, bands at 196 k-points): 15 s on 4 vCPUs (AMD EPYC).", "Together these used 17 vCPU-minutes."]}}